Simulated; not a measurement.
{"formula": "FeIr4Zn2Ge", "space_group": "P4/mmm", "property": "magnetic moments under pressure", "method": {"name": "r²SCAN, from cells of slightly less and more volume with the shape and atoms relaxed, at 0 K", "program": "dft", "known_error": "In our tests of r²SCAN on three strongly magnetic metals, the net moment's fall with pressure was within 12% of the measured one in two of them, but three times too small in YFe₂, and in 29 crystals whose d ln m/d ln V was 1 or more, another meta-GGA found no magnetic order in half, and typically differed by a factor of two in the rest."}, "notes": ["The values leave out spin–orbit coupling.", "The remaining notes are on the crystal's structure and ground state.", "r²SCAN puts the magnetic metals Cr, Fe and Co too low in energy beside many of their compounds, so one that has been made can seem unstable, most of all where that element is among its competing phases.", "r²SCAN can give a metal moments that are too large, or that the real one lacks, and can choose the wrong order."], "values": {"log_moment_slope_with_log_volume": 0.35, "hydrostatic_bulk_modulus_GPa": 248}, "structure": {"cell": {"a": 4.252, "c": 6.007}, "sites": [["Fe", "1a", 0, 0, 0], ["Ir", "4i", 0, 0.5, 0.2536], ["Zn", "1b", 0, 0, 0.5], ["Zn", "1c", 0.5, 0.5, 0], ["Ge", "1d", 0.5, 0.5, 0.5]], "relaxed_in": "r²SCAN", "starting_structure": "a calculated one from the Open Quantum Materials Database"}, "ground_state": {"method": "r²SCAN", "program": "dft", "energy_above_hull_meV_per_atom": 7, "magnetic_order": "ferromagnetic"}, "notes_on_the_results": {"notes": ["With 2% less and more volume (steps of 0.02 in ln V), and the shape and atoms relaxed, in the same magnetic order, the pressure changes by +5.21 and −4.72 GPa, which is a bulk modulus of 248 GPa. Each 1% of volume changes a by 0.33% and c by 0.35%.", "The integral of the spin density's size, which is 0.61 μB per atom, changes by −0.71% when squeezed and by +0.71% when stretched, so d ln m/d ln V is 0.35. The net moment changes by −0.020 and +0.019 μB per formula unit."]}, "run_times": {"this_property": ["r²SCAN relaxation in a fixed cell, 5 runs (8 atoms, 768 k-points, spin-polarised): from 10 s (1 step) to 16 s (3 steps) on 16 vCPUs (AMD EPYC), summing to 59 s."]}}